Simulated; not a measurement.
{"formula": "KHfSe2F", "space_group": "P2_1/m", "property": "electric field gradients and quadrupole couplings", "method": {"name": "r²SCAN+rVV10", "program": "dft", "known_error": "In our tests on 74 crystals, 83 quadrupole couplings of various elements lay typically 10% from the measured ones, and within 25% four times in five, though small ones can be far off."}, "notes": ["The gradients are for atoms at rest. Vzz is the tensor's principal value of largest size. A coupling is the size of eQVzz/h, for the isotope's tabulated quadrupole moment Q (Stone, IAEA, INDC(NDS)-0833, 2021). A site's number counts its element's sites in the structure's order.", "Spin–orbit coupling is left out, which can move the gradients at and beside Hf. In our tests it moved some heavy elements' by next to nothing, and Bi's in Bi₂Se₃ by over half.", "The remaining notes are on the crystal's structure and ground state.", "The gap in r²SCAN+rVV10 is typically 20 to 30% too narrow, by our tests."], "values": {"sites": {"K": {"Vzz_1e21_V_per_m2": 1.07, "asymmetry": 0.39, "Vzz_axis": "along c", "isotope": "39K", "quadrupole_coupling_size_MHz": 1.56, "highest_NQR_line_MHz": 0.799}, "Hf": {"Vzz_1e21_V_per_m2": -14.7, "asymmetry": 0.06, "isotope": "177Hf", "quadrupole_coupling_size_MHz": 1195, "highest_NQR_line_MHz": 256}, "Se1": {"Vzz_1e21_V_per_m2": -4.72, "asymmetry": 0.42}, "Se2": {"Vzz_1e21_V_per_m2": -3.21, "asymmetry": 0.77}, "F": {"Vzz_1e21_V_per_m2": 3.81, "asymmetry": 0.21}}}, "structure": {"cell": {"a": 7.531, "b": 3.839, "c": 8.899, "beta": 107.91}, "sites": [["K", "2e", 0.1899, 0.25, 0.3023], ["Hf", "2e", 0.3234, 0.25, 0.8206], ["Se", "2e", 0.655, 0.25, 0.3732], ["Se", "2e", 0.6987, 0.25, 0.9681], ["F", "2e", 0.0479, 0.25, 0.752]], "relaxed_in": "r²SCAN+rVV10", "starting_structure": "a guess, made by putting other elements into another crystal's structure, and relaxing or resizing it with learned potentials"}, "ground_state": {"method": "r²SCAN+rVV10", "program": "dft", "energy_above_hull_meV_per_atom": 0, "magnetic_order": "none"}, "run_times": {"this_property": ["r²SCAN+rVV10 single point with electric field gradients (10 atoms, 160 k-points): 11 s on 16 vCPUs (Intel Xeon)."]}}